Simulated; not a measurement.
{"fragment": "Al(CH3CH(CH2)CH3)(CH2CHCH2)", "formula": "AlC7H14", "abbreviations": {"CH3CH(CH2)CH3": "isobutyl, C4H9"}, "face": "Ni₂Al₃(10-11)", "about": "Part of a network of reactions for the thermal atomic layer deposition of Ni2Al3 on itself. The slab was cut from the crystal at rev-vdW-DF2's lattice (a = 4.023, c = 4.895 Å), and is 8.5 Å thick, with its lowest 56% of atoms held and Al outermost. In rev-vdW-DF2 it had the lowest surface energy of 27 endings of 9 low-index faces that aren't polar, each in its smallest cell, at chemical potentials midway between those of the film's equilibria with its two neighbouring solids. In rev-vdW-DF2's tests of this slab with Cl, CO and an adatom, a finer k-mesh than the energies' moved an energy of adsorption by up to 0.01 eV (0.9%), a wider cell (where the site was the same) by 0.01 eV (0.9%), and more held layers by 0.04 eV (2.9%), where the percentages are of those energies' mean size.", "method": "Plane-wave PAW DFT. rev-vdW-DF2 made the structures and vibrations, from starts that learned potentials proposed, and r²SCAN+rVV10, optB88-vdW and RPBE are single points on those structures. optB88-vdW is close kin to rev-vdW-DF2, so their agreement shows little, and RPBE has no dispersion, so it binds large fragments too weakly. A star marks what is adsorbed. Each fragment is alone in its cell on a clean face, where a film that grows is crowded and rough. Energies are electronic, with no zero-point energy unless they say so. The slab is Al60Ni30, with its lowest 50 atoms held, in a cell of 1.21 nm² by 27.5 Å, with a dipole correction. Its k-mesh is 2×2 shifted for structures and 3×3 for energies, which are extrapolated from a Gaussian smearing of 0.2 eV. Each energy had a search for lower electronic states. rev-vdW-DF2's also tested for a magnet, and the other methods have spin only where it found one. Free molecules and solids were relaxed in rev-vdW-DF2 too, in cells and meshes of their own, and each method has one cutoff for them and the slab. Atoms count as bonded within 1.22 times the sum of their covalent radii plus 0.1 Å, and hollows of different stacking aren't told apart. Wavenumbers are with the slab held still, so by the reduced mass the stretch of a bond to one of its atoms is too low, by up to about half where that atom is much the lighter.", "search": "The learned potential PET-MAD relaxed 112 starts, which were made by docking it at random sites. It then tried 96 changes to the lowest. Another learned potential relaxed 144 more starts. DFT relaxed 5 of the proposed structures.", "known_errors": ["Against 9 binding energies of H, O and small molecules on Ru, Rh and Ir, derived from measurements, the mean absolute error was 0.33 eV (29% of the mean size) in rev-vdW-DF2, 0.49 (43%) in r²SCAN+rVV10, 0.33 (29%) in optB88-vdW and 0.29 (25%) in RPBE. In rev-vdW-DF2, all of them were too strong. RPBE's error is mostly that of NH₃ and two alkanes, which it binds too weakly or not at all. In rev-vdW-DF2, 7 differences between them of over 0.2 eV (0.61 on average) were 25% off, and 100% had the right sign. So rev-vdW-DF2 missed our pass mark (0.2 eV and 25%, with differences under 50% off and 85% right in sign). Trends between faces are barely tested. No measured case had a halogen, a precursor or a large ligand, or was on Mo or a compound.", "In all 26 whole reactions that were checked against tabulated enthalpies (of metal halides, carbonyls and RuO₄), all four methods put the way from the gaseous precursor to the film too far uphill, by a mean 1.6 to 1.9 eV a molecule (47% to 57% of the mean size). Their spread doesn't show this error, and how it's shared among the steps is unknown.", "A random 75 early fragments were searched again, about three times as hard and from another seed. In rev-vdW-DF2 that found a state over 0.1 eV lower (3% of a mean formation energy) in 6 of them, by at most 0.8 eV. The larger ones among them had had about 50 to 65 starts on PET-MAD, where later ones have 112."], "first_starts_that_became_something_else_on_PET-MAD": {"Al(CH3CH(CH2)CH3)* + CH2CHCH2*": 5, "Al(CH2CHCH2)* + CH3CH(CH2)CH3*": 1}, "formation_energy_eV": {"reaction": "Al(solid) + 7 CH4(g) → Al(CH3CH(CH2)CH3)(CH2CHCH2)* + 7 H2(g)", "rev-vdW-DF2": 3.95, "r²SCAN+rVV10": 4.52, "optB88-vdW": 3.71, "RPBE": 5.95, "range": "2.24 eV, 49% of their mean size (0.81 eV without RPBE)", "signs": "agree"}, "in_rev-vdW-DF2": {"bonded": "Al to 4 Al; C to 1 Al (×3)", "bonds_to_the_slab_Å": {"Al1–Al(s)": [2.6, 2.73, 2.75, 2.76], "C15–Al(s)": [2.04], "C18–Al(s)": [2.07], "C20–Al(s)": [2.18]}, "own_bonds_Å": {"Al1–C2": 1.99, "C2–C5": 1.54, "C5–C7": 1.53, "C5–C11": 1.53, "C15–C18": 1.54, "Al1–C20": 2.28, "C18–C20": 1.55}, "bader_charge_e": -1.77, "bader_charges_e": {"Al1": 1.08, "C2": -0.66, "C5": 0.08, "C7": 0.01, "C11": 0.03, "C15": -0.63, "C18": -0.55, "C20": -0.87}, "work_function_eV": {"clean": 3.87, "with_it": 3.88}, "largest_move_of_a_slab_atom_Å": 0.45, "poses_and_their_eV_above_it_on_the_structures_mesh": [["Al to 4 Al; C to 1 Al (×3)", 0.0], ["Al to 4 Al; C to 1 Al (×3)", 0.04], ["Al to 2 Al; C to 1 Al (×2)", 0.22], ["Al to 4 Al; C to 2 Al; C to 1 Al (×2)", 0.58]], "structure_Å": "Al1 0.00 0.00 1.90; C2 -0.33 -0.88 3.66; H3 0.66 -1.19 4.02; H4 -0.72 -0.16 4.41; C5 -1.26 -2.10 3.56; H6 -1.02 -2.65 2.62; C7 -2.73 -1.68 3.47; H8 -3.04 -1.17 4.40; H9 -2.91 -0.97 2.64; H10 -3.39 -2.55 3.32; C11 -1.05 -3.08 4.71; H12 -1.27 -2.60 5.67; H13 -0.01 -3.44 4.74; H14 -1.71 -3.96 4.61; C15 3.79 0.41 2.17; H16 3.23 -0.32 2.79; H17 4.75 0.59 2.68; C18 3.03 1.75 2.03; H19 3.41 2.48 2.77; C20 1.49 1.69 2.21; H21 1.28 1.19 3.19; H22 1.08 2.71 2.36; Al(s) 1.55 -1.09 -0.07; Al(s) -1.87 1.00 0.13; Al(s) 0.88 1.68 0.12; Al(s) -1.09 -1.60 -0.05; Al(s) 4.18 -0.31 0.30; Al(s) 3.58 2.49 0.17"}, "run_times": ["a search for a fragment's poses with the learned potential PET-MAD (112 atoms): 1,382 s on 16 vCPUs (Intel Xeon).", "relaxations with a learned potential, and not DFT (112 atoms): 16 s on one shared H100.", "rev-vdW-DF2 relaxation of a slab, 6 runs (90 to 112 atoms): 31 to 408 s each on 16 vCPUs (AMD EPYC, Intel Xeon).", "rev-vdW-DF2 single point on a slab, with a search for lower electronic states, 3 runs (90 to 112 atoms): 22 to 587 s each on 16 vCPUs (AMD EPYC, Intel Xeon).", "r²SCAN+rVV10 single point on a slab, with a search for lower electronic states, 2 runs (90 to 112 atoms): 166 to 209 s each on 16 vCPUs (AMD EPYC, Intel Xeon).", "optB88-vdW single point on a slab, with a search for lower electronic states, 2 runs (90 to 112 atoms): 57 to 123 s each on 16 vCPUs (AMD EPYC, Intel Xeon).", "RPBE single point on a slab, with a search for lower electronic states, 2 runs (90 to 112 atoms): 128 to 205 s each on 16 vCPUs (Intel Xeon).", "rev-vdW-DF2 force constants of an adsorbate by finite differences in the DFT code, 4 runs (112 atoms): 466 to 1,779 s each on 16 vCPUs (AMD EPYC, Intel Xeon)."]}